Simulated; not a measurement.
{"formula": "BaTa3Se6", "space_group": "P6_3/mcm", "property": "electric field gradients and quadrupole couplings", "method": {"name": "r²SCAN+rVV10", "program": "dft", "known_error": "In our tests on 74 crystals, 83 quadrupole couplings of various elements lay typically 10% from the measured ones, and within 25% four times in five, though small ones can be far off."}, "notes": ["The gradients are for atoms at rest. Vzz is the tensor's principal value of largest size. A coupling is the size of eQVzz/h, for the isotope's tabulated quadrupole moment Q (Stone, IAEA, INDC(NDS)-0833, 2021). A site's number counts its element's sites in the structure's order.", "Spin–orbit coupling is left out, which can move the gradients at and beside Ta. In our tests it moved some heavy elements' by next to nothing, and Bi's in Bi₂Se₃ by over half."], "caution": "Some of these results are doubtful; see the notes after them.", "values": {"sites": {"Ba": {"Vzz_1e21_V_per_m2": -13.3, "asymmetry": 0.0, "Vzz_axis": "along c", "isotope": "137Ba", "quadrupole_coupling_size_MHz": 75.7, "highest_NQR_line_MHz": 37.8}, "Ta1": {"Vzz_1e21_V_per_m2": -10.9, "asymmetry": 0.0, "isotope": "181Ta", "quadrupole_coupling_size_MHz": 837, "highest_NQR_line_MHz": 179}, "Ta2": {"Vzz_1e21_V_per_m2": -11.8, "asymmetry": 0.0, "isotope": "181Ta", "quadrupole_coupling_size_MHz": 907, "highest_NQR_line_MHz": 194}, "Se": {"Vzz_1e21_V_per_m2": -3.39, "asymmetry": 0.48}}}, "structure": {"cell": {"a": 6.023, "c": 16.471}, "sites": [["Ba", "2b", 0, 0, 0], ["Ta", "2a", 0, 0, 0.25], ["Ta", "4c", "1/3", "2/3", 0.25], ["Se", "12k", 0.3381, 0, 0.1499]], "relaxed_in": "r²SCAN+rVV10", "starting_structure": "a guess, made by putting other elements into another crystal's structure, and relaxing or resizing it with learned potentials"}, "ground_state": {"method": "r²SCAN+rVV10", "program": "dft", "energy_above_hull_meV_per_atom": 0, "magnetic_order": "none"}, "notes_on_the_results": {"notes": ["At Ta1, Ta2 and Se, a coarser mesh of k-points may change the gradient by up to a quarter, or by 0.04 × 10²¹ V/m² where it is small."]}, "run_times": {"this_property": ["r²SCAN+rVV10 single point with electric field gradients, 2 runs (20 atoms): 23 s (192 k-points) and 41 s (484 k-points) on 16 vCPUs (Intel Xeon)."]}}